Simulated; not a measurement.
{"formula": "C24H42As2Cl2Pd", "space_group": "P-1", "property": "Bader charges", "method": {"name": "r²SCAN+rVV10, with Bader's analysis of the density", "program": "our DFT code", "known_error": "In our tests on over 100 crystals, our DFT code's and VASP's mean charges of an element differed by 0.01 e in the median, and by about 0.3 e at most, in perchlorates, where our DFT code's match a calculation with all the electrons."}, "notes": ["Sites are numbered by element in the order of the structure's list, and are given only where an element's atoms differ by 0.05 e or more.", "A Bader charge is not an oxidation state: in a salt it's usually smaller, and in an alloy it also counts how the atoms share the space.", "Our own script averages the atoms' charges, and gives any maximum of the density on a bond between two like atoms of a non-metal or metalloid to those atoms.", "The remaining notes are on the crystal's structure and ground state.", "In a crystal of molecules, the gap in r²SCAN+rVV10 was typically 35 to 45% narrower than by G₀W₀ in our tests."], "structure": {"cell": {"a": 7.835, "b": 9.197, "c": 9.991, "alpha": 69.11, "beta": 82.23, "gamma": 76.94}, "sites": [["Pd", "1a", 0, 0, 0], ["C", "2i", 0.0785, 0.1358, 0.2725], ["C", "2i", 0.0974, 0.6665, 0.3369], ["C", "2i", 0.2068, 0.5557, -0.0046], ["C", "2i", 0.2187, 0.5303, 0.4314], ["C", "2i", 0.2313, 0.0115, 0.3395], ["C", "2i", 0.2768, 0.5531, 0.558], ["C", "2i", 0.2683, 0.393, 0.4064], ["C", "2i", 0.2745, 0.9853, 0.472], ["C", "2i", 0.3356, 0.6638, 0.9611], ["C", "2i", 0.3396, 0.9215, 0.2491], ["C", "2i", 0.3935, 0.7343, 0.8266], ["C", "2i", 0.394, 0.6907, 0.085], ["As", "2i", 0.2047, 0.8172, 0.1707], ["H", "2i", -0.0186, 0.0855, 0.2423], ["H", "2i", 0.0074, 0.6283, 0.288], ["H", "2i", 0.0172, 0.7406, 0.3956], ["H", "2i", 0.0122, 0.1978, 0.3455], ["H", "2i", 0.0835, 0.6041, 0.0443], ["H", "2i", 0.1213, 0.221, 0.1721], ["H", "2i", 0.1625, 0.5808, 0.6273], ["H", "2i", 0.1765, 0.5382, 0.8994], ["H", "2i", 0.1994, 0.0521, 0.5378], ["H", "2i", 0.2237, 0.3752, 0.3163], ["H", "2i", 0.2592, 0.4397, 0.0719], ["H", "2i", 0.3635, 0.4475, 0.6218], ["H", "2i", 0.3529, 0.2931, 0.4773], ["H", "2i", 0.344, 0.6535, 0.525], ["H", "2i", 0.3492, 0.7136, 0.738], ["H", "2i", 0.3886, 0.8985, 0.518], ["H", "2i", 0.3951, 1.0006, 0.151], ["H", "2i", 0.4479, 0.8329, 0.3058], ["H", "2i", 0.4349, 0.579, 0.1716], ["H", "2i", 0.4844, 0.8149, 0.8007], ["H", "2i", 0.5005, 0.7572, 0.0537], ["Cl", "2i", 0.2232, 0.139, 0.8922]], "relaxed_in": "r²SCAN+rVV10", "starting_structure": "a measured one from the Crystallography Open Database"}, "values": {"mean_charges_e": {"Pd": 0.33, "C": -0.11, "As": 0.98, "H": 0.04, "Cl": -0.58}, "charges_of_unlike_sites_e": {"C1": -0.03, "C2": -0.32, "C3": -0.02, "C4": -0.03, "C5": -0.04, "C6": -0.01, "C7": -0.08, "C8": -0.07, "C9": -0.03, "C10": -0.32, "C11": -0.07, "C12": -0.33, "H1": 0.03, "H2": 0.07, "H3": 0.05, "H4": 0.01, "H5": 0.02, "H6": 0.03, "H7": 0.01, "H8": 0.02, "H9": 0.04, "H10": 0.04, "H11": 0.02, "H12": 0.02, "H13": 0.03, "H14": 0.02, "H15": 0.03, "H16": 0.03, "H17": 0.08, "H18": 0.04, "H19": 0.07, "H20": 0.04, "H21": 0.07}, "mean_basin_volumes_Å3": {"Pd": 19.9, "C": 10.6, "As": 15.0, "H": 6.7, "Cl": 33.1}}, "ground_state": {"method": "r²SCAN+rVV10", "program": "our DFT code", "energy_above_hull_meV_per_atom": 130, "magnetic_order": "none"}, "run_times": {"this_property": ["Our DFT code, r²SCAN+rVV10 single point with Bader charges (71 atoms, 64 k-points): 64 s on 16 vCPUs (Intel Xeon)."]}}